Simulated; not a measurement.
{"material": "amorphous Al₃O₃N", "defect": "interstitial Na", "method": "These results are calculated by density functional theory, in the hybrid HSE06 unless a key names another functional. The film is modelled by 6 periodic cells, with no surface, which were chosen from 12 for a low energy and a wide gap. First the learned potential PET-MAD-S 1.6 quenched them from the melt at about 60 K/ps, with springs to keep hot anions from pairing. r²SCAN then aged each by keeping whichever of over 100 local disturbances lowered it, and r²SCAN+rVV10 relaxed it to zero stress. Plain r²SCAN then relaxed its atoms once more. Each site is a random hollow of a cell. The film only relaxes about the defect, and isn't melted or annealed with it, so an impurity that was there during growth may be bonded otherwise. The search can move the defect by a bond or more, and to another place at each charge. Our plane-wave PAW DFT code relaxed each charge at fixed volume and spin, first in r²SCAN (500 eV) from distorted starts and from the neighbouring charges' structures, and then in HSE06 (450 eV) from the best of those, at the k-point (¼, ¼, ¼), with Γ too for the band edges. Spin–orbit coupling and zero-point motion are left out. Charged cells have Kumagai and Oba's correction, and vertical levels that of Gake et al., both in our own code, with the film's dielectric constants from perturbation theory in r²SCAN, at Γ in one to three of its cells.", "known_error": "In our tests, mostly on vacancies, H and main-group guests in oxides and nitrides, a site's thermodynamic level in HSE06 moved by 0.05 eV in VASP at the same structures (root mean square), by 0.2 in a cell four times as large, and by 0.2 with 60% more starts, which moved a mean of six sites by 0.1. Most hardly moved, and a few by 1 eV or more. Those starts moved HSE06's vertical levels by 0.4 eV, and formation energies in both HSE06 and r²SCAN by 0.2, apart from two sites in Si₃N₄. Where we compared them, HSE06's gaps of such cells lay from about 1.5 eV under measured ones (SiO₂ and AlN) to about 1 over (Nb₂O₅), so whether a level near an edge is in a real film's gap isn't settled.", "check_against_measurements": "We found no measured level of an identified defect in an amorphous nitride. In HSE06, eleven vertical levels in amorphous oxides were 0.9 eV from measured absorption, photoemission and detrapping energies (root mean square), which misses our bar of 0.6, though an absorption also has the attraction that these leave out. The error in a change was 1.2 eV, against 2.1 for predicting none. HSE06's thermodynamic levels in two silicate glasses failed against redox potentials in melts: under 80% of pairs were in order, and changes were worse than predicting none. A melt compensates each charge and these cells don't, and the errors follow the defect's charge, by about 1 eV for each unit.", "definitions": "A level is the Fermi level at which two relaxed charges are equal in energy, whatever barrier lies between them. A vertical level keeps the atoms of its first charge, and has no attraction between electron and hole. Each method's edges are its own highest filled and lowest empty levels of the same cell with nothing added. They can be tail states, and they and the film's own traps can lie on the miscoordinated atoms that a fast quench leaves. U is the level at which a charge gains an electron less that at which it loses one. It is given only at sites where every carrier is on or beside the defect, and the spin on the Na changes in both steps with no bond between anions made or broken, so its mean needn't be the difference of the mean levels. A carrier counts as spread if under about half of it lies in a sphere of 15 atoms' volume. So small a cell can't hold a shallow, hydrogen-like state. A state with no unpaired electron is spin-restricted. Each method has its own state of each charge, which is the lowest that it found, except that one with a spread carrier has to be 0.7 eV lower to count, and one with a carrier trapped elsewhere 0.5 eV. Charges that weren't tried can be lower, as the film itself can trap further carriers. A bond is any contact within 0.45 Å of the covalent radii's sum that no third atom bridges at over 80°. Formation energies have the Fermi level at the method's own valence edge, and exchange atoms with bcc Na. They leave out what the glass itself gained, where undoing the defect shows a gain. If the Na held all the change, its formal valence would be the charge. An atom's spin or share is that in its Voronoi cell.", "charges_tried": ["+1", "0"], "site": "3 of 6", "place_angstrom": [10.7, 10.06, 3.2], "the_host_cells_atoms_by_number_of_bonds_in_r2scan": {"Al": {"4": 30, "5": 18}, "N": {"4": 16}, "O": {"2": 2, "3": 42, "4": 4}}, "structure_before_relaxing_made_from_the_r2scan_host": {"lattice_angstrom": [[10.847, -0.147, 0.051], [-0.147, 10.408, 0.004], [0.052, 0.003, 10.588]], "positions_angstrom": {"Al1": [5.86, 2.33, 2.82], "Al2": [1.14, 2.17, 2.41], "Al3": [4.69, 9.88, 2.21], "Al4": [3.04, 9.25, 5.79], "Al5": [9.18, 1.27, 5.56], "Al6": [9.52, 7.9, 7.76], "Al7": [4.68, 2.75, 0.03], "Al8": [5.92, 0.43, 5.23], "Al9": [10.06, 4.05, 5.0], "Al10": [2.42, 0.37, 0.4], "Al11": [1.99, 4.56, 0.81], "Al12": [1.47, 9.47, 2.86], "Al13": [9.42, 0.14, 8.49], "Al14": [7.47, 4.76, 3.58], "Al15": [8.58, 6.96, 5.3], "Al16": [4.9, 5.18, 2.05], "Al17": [6.89, 4.05, 8.96], "Al18": [5.64, 7.98, 4.81], "Al19": [2.44, 7.37, 8.73], "Al20": [6.34, 5.87, 6.72], "Al21": [0.89, 0.47, 5.05], "Al22": [10.2, 4.46, 2.13], "Al23": [5.68, 1.52, 8.08], "Al24": [4.37, 9.82, 9.83], "Al25": [8.96, 5.16, 7.71], "Al26": [10.89, 2.48, 7.29], "Al27": [6.15, 7.39, 1.9], "Al28": [7.28, 9.1, 10.59], "Al29": [8.81, 2.18, 2.23], "Al30": [2.03, 5.33, 3.52], "Al31": [9.88, 5.41, 10.22], "Al32": [7.65, 1.55, 0.05], "Al33": [7.11, 3.13, 5.82], "Al34": [10.86, 2.39, 10.4], "Al35": [1.05, 7.64, 5.66], "Al36": [4.49, 4.1, 4.77], "Al37": [3.51, 6.43, 6.39], "Al38": [8.67, 9.84, 3.88], "Al39": [9.2, 7.65, 2.17], "Al40": [1.35, 4.98, 6.85], "Al41": [6.47, 8.73, 7.71], "Al42": [3.14, 1.87, 6.47], "Al43": [3.14, 7.53, 0.86], "Al44": [1.42, 9.88, 8.01], "Al45": [0.61, 7.22, 1.1], "Al46": [10.03, 10.27, 1.04], "Al47": [3.24, 3.97, 8.44], "Al48": [5.34, 6.79, 9.55], "N49": [9.84, 6.17, 1.33], "N50": [2.04, 6.25, 1.81], "N51": [10.41, 4.31, 6.87], "N52": [2.11, 8.34, 7.2], "N53": [4.8, 6.65, 0.9], "N54": [2.94, 9.36, 1.62], "N55": [2.71, 5.7, 8.02], "N56": [0.28, 4.31, 0.18], "N57": [7.26, 4.31, 7.17], "N58": [1.93, 5.99, 5.39], "N59": [0.84, 1.2, 0.79], "N60": [6.37, 2.37, 9.6], "N61": [6.18, 3.52, 4.22], "N62": [-0.07, 8.85, 1.8], "N63": [8.71, -0.05, 10.26], "N64": [1.57, 9.09, 4.64], "O65": [4.05, 1.11, 0.27], "O66": [1.88, 3.29, 7.37], "O67": [5.08, 3.45, 1.61], "O68": [7.68, 0.53, 4.61], "O69": [6.18, 9.21, 5.92], "O70": [4.01, 10.74, 5.91], "O71": [8.46, 3.96, 2.39], "O72": [9.21, 0.36, 2.44], "O73": [1.53, 0.82, 3.41], "O74": [4.01, 7.81, 5.34], "O75": [1.78, 0.65, 6.67], "O76": [6.71, 6.66, 5.12], "O77": [5.5, 5.04, 9.3], "O78": [10.02, 6.49, 8.78], "O79": [7.69, 8.11, 1.38], "O80": [3.37, 2.87, 5.1], "O81": [7.11, 1.71, 1.76], "O82": [9.13, 1.43, 7.29], "O83": [5.59, 9.62, 0.63], "O84": [3.95, 8.03, 9.59], "O85": [6.5, 5.83, 2.6], "O86": [10.93, 1.62, 8.85], "O87": [5.53, 8.53, 3.12], "O88": [6.33, 1.68, 6.46], "O89": [3.89, 5.17, 3.5], "O90": [9.89, 10.2, 5.06], "O91": [8.23, 9.2, 7.74], "O92": [0.24, 4.96, 3.65], "O93": [4.14, 2.42, 7.94], "O94": [1.62, 7.53, 10.26], "O95": [5.42, 7.16, 7.59], "O96": [10.42, 2.67, 2.74], "O97": [10.18, 7.5, 6.08], "O98": [-0.25, 9.47, 8.3], "O99": [6.72, 7.94, 9.44], "O100": [3.24, 3.76, 10.23], "O101": [8.67, 2.87, 5.01], "O102": [8.14, 6.7, 7.09], "O103": [2.55, 10.19, 9.34], "O104": [8.51, 4.61, 9.43], "O105": [8.79, 5.36, 4.62], "O106": [0.13, 2.18, 5.47], "O107": [5.47, 10.18, 8.47], "O108": [4.74, 5.15, 6.16], "O109": [8.63, 8.07, 3.82], "O110": [5.2, 0.76, 3.4], "O111": [9.16, 2.33, 0.44], "O112": [2.15, 3.59, 2.28], "Na113": [10.7, 10.06, 3.2]}}, "gap_in_hse06_ev": 4.9, "gap_in_r2scan_ev": 3.96, "levels": [{"charges": "+1/0", "above_valence_edge_in_hse06_ev": 4.77, "below_conduction_edge_in_hse06_ev": 0.13, "above_valence_edge_in_r2scan_ev": 3.99, "notes_on_hse06": ["Here a carrier lies mainly on the film's atoms beyond the defect's first neighbours at charge 0, in a trap that the film has anyway or that the defect made."]}], "states_in_hse06": [{"charge": "+1", "unpaired_electrons": 0, "lowest_of_the_charges_tried_at_fermi_levels": "below 4.77 eV", "formation_energy_in_r2scan_ev": -2.69, "correction_included_in_hse06_ev": 0.28, "bonds_of_the_added_Na": "O at 2.08, O at 2.19, O at 2.33, O at 2.35, O at 2.50, Al at 2.71, O at 2.72 Å", "unpaired_electrons_tried_in_either_method": [0], "starts": {"HSE06": 1, "r²SCAN": 8}, "largest_force_ev_per_angstrom": 0.03, "relaxed_positions_of_atoms_that_moved_over_0.15_angstrom": {"Al2": [1.08, 1.98, 2.18], "Al9": [10.0, 4.24, 5.06], "Al30": [2.05, 5.66, 3.61], "Al47": [3.78, 4.27, 8.56], "N59": [0.78, 1.06, 0.64], "O66": [1.86, 3.21, 7.13], "O77": [5.41, 5.04, 9.1], "O80": [3.6, 2.78, 5.15], "O112": [2.21, 3.28, 2.08], "Na113": [12.41, 13.34, 4.4]}}, {"charge": "0", "unpaired_electrons": 1, "carriers": "some trapped elsewhere in the film", "lowest_of_the_charges_tried_at_fermi_levels": "above 4.77 eV", "formation_energy_in_r2scan_ev": 1.3, "bonds_of_the_added_Na": "O at 2.08, O at 2.27, O at 2.28, O at 2.30, O at 2.64, O at 2.73 Å", "atoms_with_most_spin": [{"atom": "Al30", "spin": 0.27, "from_the_added_atom_angstrom": 2.8, "bonds": "N at 1.91, O at 1.92, N at 1.92, O at 1.95 Å"}, {"atom": "Al12", "spin": 0.13, "from_the_added_atom_angstrom": 4.5, "bonds": "N at 1.83, O at 1.90, N at 1.96, N at 1.98 Å"}], "unpaired_electrons_tried_in_either_method": [1], "starts": {"HSE06": 2, "r²SCAN": 13}, "largest_force_ev_per_angstrom": 0.016, "relaxed_positions_of_atoms_that_moved_over_0.15_angstrom": {"Al2": [1.05, 1.92, 2.16], "Al7": [4.64, 2.65, 0.13], "Al9": [10.02, 4.23, 5.04], "Al11": [2.03, 4.38, 0.76], "Al12": [1.44, 9.29, 2.91], "Al30": [1.98, 5.89, 3.57], "Al46": [9.96, 10.16, 0.96], "Al47": [3.79, 4.26, 8.53], "N50": [2.13, 6.08, 1.67], "N59": [0.74, 1.02, 0.6], "O66": [1.86, 3.24, 7.16], "O77": [5.42, 5.04, 9.09], "O80": [3.59, 2.79, 5.14], "O112": [2.23, 3.14, 1.98], "Na113": [12.46, 13.45, 4.28]}}]}